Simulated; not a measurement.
{"formula": "Ca7H12Cl2", "space_group": "P-6", "property": "infrared spectrum", "method": {"name": "r²SCAN, from the harmonic vibrations at Γ and the Born charges", "program": "dft", "known_error": "In our tests of r²SCAN on 200 measured infrared and Raman lines of 41 crystals, half of the frequencies were within 1.6% and nine in ten within 7%, soft ones worst, but no intensity was compared with a measurement."}, "notes": ["By symmetry, the optical modes are 12A′ + 6E″, seen in Raman spectra alone; 8A″, seen in infrared spectra alone; and 14E′, seen in both Raman and infrared spectra.", "Only a few kinds of bond are examined in naming a mode's motion, so it may also stretch others.", "The lines are at their harmonic, transverse frequencies. Stability away from Γ wasn't calculated. Intensities are areas, averaged over directions and for a mole of the formula as it's written. A relative one has the largest as 100, and is null where symmetry forbids the line. Brackets give the direction of the field that is absorbed. Only the main shares of the kinetic energy are given.", "The remaining notes are on the crystal's structure and ground state.", "The gap in r²SCAN is typically 20 to 30% too narrow, by our tests."], "caution": "Some of these results are doubtful; see the notes after them.", "values": {"infrared_active_lines": 22, "strongest_line_cm-1": 779, "its_intensity_km_per_mol": 9098, "total_intensity_km_per_mol": 35589, "highest_polar_longitudinal_frequency_cm-1": 1158, "lines": [{"frequency_cm-1": 109, "symmetry": "A″ (∥ c)", "relative_intensity": 0, "raman_active": false, "kinetic_energy": "Ca 92%"}, {"frequency_cm-1": 134, "symmetry": "E″", "relative_intensity": null, "raman_active": true, "kinetic_energy": "Ca 99%"}, {"frequency_cm-1": 138, "symmetry": "A′", "relative_intensity": null, "raman_active": true, "kinetic_energy": "Ca 98%"}, {"frequency_cm-1": 139, "symmetry": "E′ (⊥ c)", "relative_intensity": 0, "raman_active": true, "kinetic_energy": "Ca 66%, Cl 33%"}, {"frequency_cm-1": 143, "symmetry": "A″ (∥ c)", "relative_intensity": 0, "raman_active": false, "kinetic_energy": "Cl 73%, Ca 27%"}, {"frequency_cm-1": 152, "symmetry": "E′ (⊥ c)", "relative_intensity": 1, "raman_active": true, "kinetic_energy": "Ca 55%, Cl 44%"}, {"frequency_cm-1": 157, "symmetry": "E″", "relative_intensity": null, "raman_active": true, "kinetic_energy": "Ca 99%"}, {"frequency_cm-1": 160, "symmetry": "A′", "relative_intensity": null, "raman_active": true, "kinetic_energy": "Ca 99%"}, {"frequency_cm-1": 173, "symmetry": "E′ (⊥ c)", "relative_intensity": 5, "raman_active": true, "kinetic_energy": "Cl 67%, Ca 33%"}, {"frequency_cm-1": 175, "symmetry": "A″ (∥ c)", "relative_intensity": 1, "raman_active": false, "kinetic_energy": "Cl 55%, Ca 45%"}, {"frequency_cm-1": 188, "symmetry": "E′ (⊥ c)", "relative_intensity": 0, "raman_active": true, "kinetic_energy": "Ca 78%, Cl 21%"}, {"frequency_cm-1": 189, "symmetry": "A″ (∥ c)", "relative_intensity": 1, "raman_active": false, "kinetic_energy": "Ca 55%, Cl 44%"}, {"frequency_cm-1": 227, "symmetry": "A′", "relative_intensity": null, "raman_active": true, "kinetic_energy": "Ca 99%"}, {"frequency_cm-1": 233, "symmetry": "E′ (⊥ c)", "relative_intensity": 0, "raman_active": true, "kinetic_energy": "Ca 91%"}, {"frequency_cm-1": 244, "symmetry": "A′", "relative_intensity": null, "raman_active": true, "kinetic_energy": "Ca 99%"}, {"frequency_cm-1": 247, "symmetry": "E′ (⊥ c)", "relative_intensity": 0, "raman_active": true, "kinetic_energy": "Ca 93%"}, {"frequency_cm-1": 591, "symmetry": "E′ (⊥ c)", "relative_intensity": 82, "raman_active": true, "kinetic_energy": "H 98%", "motion": "stretches Ca–H"}, {"frequency_cm-1": 617, "symmetry": "A″ (∥ c)", "relative_intensity": 78, "raman_active": false, "kinetic_energy": "H 97%", "motion": "stretches Ca–H"}, {"frequency_cm-1": 650, "symmetry": "E″", "relative_intensity": null, "raman_active": true, "kinetic_energy": "H 99%", "motion": "stretches Ca–H"}, {"frequency_cm-1": 735, "symmetry": "A′", "relative_intensity": null, "raman_active": true, "kinetic_energy": "H 100%", "motion": "stretches Ca–H"}, {"frequency_cm-1": 746, "symmetry": "A′", "relative_intensity": null, "raman_active": true, "kinetic_energy": "H 99%", "motion": "stretches Ca–H"}, {"frequency_cm-1": 779, "symmetry": "E′ (⊥ c)", "relative_intensity": 100, "raman_active": true, "kinetic_energy": "H 98%", "motion": "stretches Ca–H"}, {"frequency_cm-1": 827, "symmetry": "A′", "relative_intensity": null, "raman_active": true, "kinetic_energy": "H 99%", "motion": "stretches Ca–H"}, {"frequency_cm-1": 834, "symmetry": "E″", "relative_intensity": null, "raman_active": true, "kinetic_energy": "H 99%", "motion": "stretches Ca–H"}, {"frequency_cm-1": 846, "symmetry": "A″ (∥ c)", "relative_intensity": 22, "raman_active": false, "kinetic_energy": "H 99%", "motion": "stretches Ca–H"}, {"frequency_cm-1": 863, "symmetry": "E′ (⊥ c)", "relative_intensity": 35, "raman_active": true, "kinetic_energy": "H 99%", "motion": "stretches Ca–H"}, {"frequency_cm-1": 899, "symmetry": "A′", "relative_intensity": null, "raman_active": true, "kinetic_energy": "H 100%", "motion": "stretches Ca–H"}, {"frequency_cm-1": 912, "symmetry": "E′ (⊥ c)", "relative_intensity": 5, "raman_active": true, "kinetic_energy": "H 99%", "motion": "stretches Ca–H"}, {"frequency_cm-1": 926, "symmetry": "E″", "relative_intensity": null, "raman_active": true, "kinetic_energy": "H 99%", "motion": "stretches Ca–H"}, {"frequency_cm-1": 933, "symmetry": "A″ (∥ c)", "relative_intensity": 20, "raman_active": false, "kinetic_energy": "H 99%", "motion": "stretches Ca–H"}, {"frequency_cm-1": 949, "symmetry": "A′", "relative_intensity": null, "raman_active": true, "kinetic_energy": "H 100%", "motion": "stretches Ca–H"}, {"frequency_cm-1": 954, "symmetry": "E′ (⊥ c)", "relative_intensity": 2, "raman_active": true, "kinetic_energy": "H 100%", "motion": "stretches Ca–H"}, {"frequency_cm-1": 1002, "symmetry": "A′", "relative_intensity": null, "raman_active": true, "kinetic_energy": "H 100%", "motion": "stretches Ca–H"}, {"frequency_cm-1": 1003, "symmetry": "A″ (∥ c)", "relative_intensity": 4, "raman_active": false, "kinetic_energy": "H 100%", "motion": "stretches Ca–H"}, {"frequency_cm-1": 1008, "symmetry": "E″", "relative_intensity": null, "raman_active": true, "kinetic_energy": "H 100%", "motion": "stretches Ca–H"}, {"frequency_cm-1": 1010, "symmetry": "E′ (⊥ c)", "relative_intensity": 16, "raman_active": true, "kinetic_energy": "H 99%", "motion": "stretches Ca–H"}, {"frequency_cm-1": 1043, "symmetry": "E′ (⊥ c)", "relative_intensity": 8, "raman_active": true, "kinetic_energy": "H 99%", "motion": "stretches Ca–H"}, {"frequency_cm-1": 1099, "symmetry": "A′", "relative_intensity": null, "raman_active": true, "kinetic_energy": "H 99%", "motion": "stretches Ca–H"}, {"frequency_cm-1": 1118, "symmetry": "E′ (⊥ c)", "relative_intensity": 8, "raman_active": true, "kinetic_energy": "H 99%", "motion": "stretches Ca–H"}, {"frequency_cm-1": 1163, "symmetry": "A′", "relative_intensity": null, "raman_active": true, "kinetic_energy": "H 99%", "motion": "stretches Ca–H"}]}, "structure": {"cell": {"a": 9.296, "c": 3.664}, "sites": [["Ca", "1a", 0, 0, 0], ["Ca", "3j", 0.4112, 0.1054, 0], ["Ca", "3k", 0.1149, 0.7181, 0.5], ["H", "3j", 0.1174, 0.2752, 0], ["H", "3j", 0.4232, 0.3647, 0], ["H", "3k", 0.0476, 0.4386, 0.5], ["H", "3k", 0.2152, 0.1144, 0.5], ["Cl", "1c", "1/3", "2/3", 0], ["Cl", "1f", "2/3", "1/3", 0.5]], "relaxed_in": "r²SCAN", "starting_structure": "a calculated one from the Materials Project"}, "ground_state": {"method": "r²SCAN", "program": "dft", "energy_above_hull_meV_per_atom": 0, "magnetic_order": "none"}, "notes_on_the_results": {"notes": ["The second strongest line, at 591 cm⁻¹, is 82% as strong as the strongest, so a small error could make them change places.", "The Born charges, as means over directions and each element's atoms, are 2.06 for Ca, −0.97 for H and −1.36 for Cl."]}, "run_times": {"this_property": ["r²SCAN DFPT Γ-point phonons, permittivity and Born charges with their ground state (21 atoms, 63 k-points, further k-points of its own for the field's response): 29 s on 16 vCPUs (AMD EPYC)."]}}